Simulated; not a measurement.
{"formula": "Cd3MnTe4", "space_group": "Pmm2", "property": "magnetocrystalline anisotropy and orbital moments", "method": {"name": "r²SCAN with spin–orbit coupling, in the projected form, by second variation", "program": "dft", "known_error": "On insulators with first-row d³ or high-spin d⁵ ions in our tests, it missed the measured anisotropy by up to 0.35 meV per magnetic atom. On eight of those in the DFT code, second variation missed by up to 0.13 meV, which was half of that crystal's measured value, and gave the wrong sign for one with a tiny anisotropy. r²SCAN has no unique form for spins that can tilt. On 60 random magnets with small cells, in the DFT code but with older PAW data and coarser k-meshes, the spin–orbit part in its multicollinear form, which we trust less, differed from the projected form's by a median of 21%, and had the other sign for 6. In the projected form, second variation came within 10% of self-consistent runs for 56 of the 58 of those that had both."}, "notes": ["In the calculated order, spins are opposed in all of the Mn–Mn pairs at 4.57 Å and in none at 6.45 Å. The real crystal's pattern can be another.", "The anisotropy is for 0 K, and includes the dipolar energy. We haven't tested the orbital moments against measurements.", "The remaining notes are on the crystal's structure and ground state.", "Without a U, the gap in r²SCAN+rVV10 of a compound with moments on an open d shell can be several times too narrow.", "With spin–orbit coupling a gap in r²SCAN+rVV10 is usually too narrow, so it needn't be nearer the real one than the gap without.", "r²SCAN+rVV10 can choose the wrong magnetic order, or give one to a crystal that really has none."], "caution": "The crystal's structure or ground state is in some doubt; see the notes after the results.", "values": {"anisotropy_constant_MJ_per_m3": 0.038, "anisotropy_energy_meV_per_magnetic_atom": 0.064, "easy_axis": "b", "hard_axis": "a", "direction_is_clear_of_the_known_error": false, "orbital_moments_μB": {"spins along b": {"Mn": 0.026}, "spins along c": {"Mn": 0.025}}}, "structure": {"cell": {"a": 4.567, "b": 9.132, "c": 6.451}, "sites": [["Cd", "1a", 0, 0, 0], ["Cd", "2h", 0.5, 0.2545, 0.4976], ["Mn", "1b", 0, 0.5, 0.9946], ["Te", "1c", 0.5, 0, 0.744], ["Te", "1d", 0.5, 0.5, 0.7641], ["Te", "2g", 0, 0.2581, 0.2409]], "relaxed_in": "r²SCAN+rVV10", "starting_structure": "a calculated one from the Materials Project"}, "ground_state": {"method": "r²SCAN+rVV10", "program": "dft", "energy_above_hull_meV_per_atom": 9, "magnetic_order": "antiferromagnetic"}, "notes_on_the_results": {"notes": ["Spin–orbit coupling is added to the collinear state by second variation. In r²SCAN the spin moments within atomic spheres are Mn ±4.36 μB. Without spin–orbit coupling, and on a rough k-mesh, the gap is about 1.6 eV.", "The easiest direction comes out as b. Spins along c cost 0.064 meV per magnetic atom more, and along a, the hardest, 0.120. The barrier between the first two is K = 0.0379 MJ/m³, to within about 0.0003 from the k-points and their smearing. In our tests on insulators semilocal functionals have missed by as much as this K, so which direction is easiest is in some doubt.", "In meV per magnetic atom, the energy along c less that along b is made of +0.069 from spin–orbit coupling in second variation and −0.005 from the dipolar fields between the atoms (without a sample's shape). Half the change in each element's spin–orbit energy is Cd +0.014, Mn +0.026, Te +0.026. That splits what two elements cause together equally between them, and would add up to the first part if second order were exact.", "Orbital moments are means over a site's atoms, projected on orthogonalised (Löwdin) atomic orbitals, in second variation, and positive where parallel to the atom's spin.", "The dipolar part is summed over the spin density of the run without spin–orbit coupling. It leaves out each atom's field on itself, taking an atom to be all the points that lie nearest to it.", "In its projected form, r²SCAN sees the spin density only along the direction that is being tested, so a tilt of the spins away from that direction has no exchange field.", "The finest k-mesh has 192 points, with a smearing of 0.05 eV. The directions are compared by their free energies at that smearing. The PAW data and the cutoff, of 528 eV, are the defaults of the DFT code.", "The remaining notes are on the crystal's structure and ground state.", "The ground state's band edges weren't searched for again with spin–orbit coupling, so its gap with that may be too wide."]}, "run_times": {"this_property": ["r²SCAN single point (16 atoms, 24 k-points, spin-polarised): 19 s on 8 vCPUs (Intel Xeon).", "NumPy and SciPy, dipolar sum over the spin density: 8 s on 8 vCPUs (Intel Xeon).", "r²SCAN single point with force-theorem magnetic anisotropy, continued from the converged state, 2 runs (16 atoms, 24 k-points, spin-polarised): 67 s and 3.7 min (192-point k-mesh for the non-self-consistent bands) on 8 vCPUs (Intel Xeon).", "Together these used 42 vCPU-minutes."]}}